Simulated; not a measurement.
{"formula": "SrZrO3", "space_group": "P4mm", "property": "relaxed structure and formation energy", "method": {"name": "r²SCAN", "program": "dft", "known_error": "On oxides and halides in our tests, it missed measured formation enthalpies by 0.07 eV per atom and volumes by 1% on average. Its competing phases and elements may have used any of our builds. Put on one zero, their energies agreed within 0.13 meV per atom in nine of ten, but about one magnetic run in fifty ended in another state."}, "notes": ["A learned potential took the relaxation's first steps, and DFT finished it. No distortion of lower symmetry was looked for, except any that an order of spins or orbitals brings, so the crystal may be unstable against one.", "The hull is built from a list of measured and predicted phases of these elements, in the same method. Most of those were relaxed by a learned potential and then loosely by DFT, which in a few left the potential's cell as it was.", "In our tests the cohesive energies of 22 transition metals missed by 0.4 eV per atom on average, and a compound carries its elements' errors in proportion.", "A label such as O1 counts that element's sites, in the structure's order.", "The formation energy is relative to fcc Sr (ferromagnetic in r²SCAN, unlike the real metal; the moments lower that metal by about 8 meV per Sr atom), ω-Zr (lower in r²SCAN than its usual form) and O₂ molecules.", "The gap in r²SCAN is typically 20 to 30% too narrow, by our tests."], "values": {"formation_energy_eV_per_atom": -3.543, "energy_above_hull_meV_per_atom": 49, "cohesive_energy_eV_per_atom": 6.75, "band_gap_eV": 3.93, "gap_is_direct": false, "least_direct_gap_eV": 4.26, "density_g_per_cm3": 5.26, "volume_Å3_per_atom": 14.32, "magnetic_order": "none", "dimensions_of_bonding": 3, "is_polar": true, "nearest_neighbours_Å": {"Zr–O": 2.02, "Sr–O": 2.72}, "neighbours": {"Sr": "12 O (4 at 2.72, 4 at 2.94 and 4 at 3.19 Å) [SrO₁₂ cuboctahedron]", "Zr": "6 O (1 at 2.02, 4 at 2.08 and 1 at 2.16 Å) [ZrO₆ octahedron, angles 85 to 95°]", "O1": "2 Zr at 2.02 and 2.16 Å (180° apart) and 4 Sr at 2.94 Å", "O2": "2 Zr at 2.08 Å (171° apart) and 4 Sr (2 at 2.72 and 2 at 3.19 Å)"}, "shortest_distances_of_other_pairs_Å": {"Sr–Zr": 3.5}, "lowest_mixture_of_other_formulas": [{"formula": "Sr4Zr3O10", "space_group": "Pbca", "share_of_atoms": 0.773, "formation_energy_eV_per_atom": -3.515, "structure_is_from": "the Materials Project"}, {"formula": "Sr2Zr7O16", "space_group": "R-3", "share_of_atoms": 0.227, "formation_energy_eV_per_atom": -3.688, "structure_is_from": "the Materials Project"}], "energy_above_that_mixture_meV_per_atom": 10}, "measured": ["Measured on SrZrO3 (Pnma): density 5.48 g/cm³.", "Measured on SrZrO3 (Pnma): formation enthalpy -1767.3 kJ/mol (298 K).", "Measured on SrZrO3 (Pnma): volume 13.79 Å³/atom (diffraction)."], "structure": {"cell": {"a": 4.138, "c": 4.184}, "sites": [["Sr", "1a", 0, 0, 0], ["Zr", "1b", 0.5, 0.5, 0.4603], ["O", "1b", 0.5, 0.5, 0.9435], ["O", "2c", 0.5, 0, 0.4211]], "relaxed_in": "r²SCAN", "before_relaxation": {"source": "a calculated one from the Materials Project", "space_group": "P4mm", "cell": {"a": 4.177, "c": 4.275}, "sites": [["Sr", "1a", 0, 0, 0], ["Zr", "1b", 0.5, 0.5, 0.4456], ["O", "1b", 0.5, 0.5, 0.92], ["O", "2c", 0.5, 0, 0.3917]]}}, "notes_on_the_results": {"notes": ["Through its 12 O, Sr shares faces with 6 Sr and 8 Zr, and corners with 12 Sr. Through its 6 O, Zr shares faces with 8 Sr, and corners with 6 Zr (Zr–O–Zr 171 to 180°).", "The crystal lies 49 meV per atom above another structure of this formula, a measured one (COD 1528398) in space group Pnma. That structure has a formation energy of −3.592 eV per atom and 13.9 Å³ per atom, and is listed with 20 atoms in its primitive cell. On its own mesh of k-points, that structure's gap is 4.3 eV in r²SCAN.", "No moments survive from a start with parallel spins.", "The band gap is indirect, from A to Γ. The least direct gap lies at Γ."]}, "run_times": {"relaxation_and_ground_state": ["The learned potential PET-MAD, first guess at the structure, which DFT may not use (5 atoms): 10 s on 4 vCPUs (AMD EPYC).", "r²SCAN single point, 2 runs (5 atoms): 7 s (128 k-points, spin-polarised) and 7 s (588 k-points) on 4 vCPUs (AMD EPYC).", "r²SCAN relaxation (5 atoms, 128 k-points, 5 steps): 8 s on 4 vCPUs (AMD EPYC).", "r²SCAN single point with band energies, 2 runs (5 atoms, 128 k-points): 5 s (bands at 6 k-points) and 7 s (bands at 99 k-points) on 4 vCPUs (AMD EPYC).", "Together these used 2.9 vCPU-minutes."]}}